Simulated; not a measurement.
{"property": "migration barrier, by several methods", "host": "Ga2O3", "host_structure": "β-phase", "defect": "interstitial N", "charge": 3, "unpaired_electrons": 0, "definition": "The highest point of the lowest path that was found on which the guest can travel without end in at least one direction, counted from the defect's lowest form (a form is a relaxed local minimum), at a fixed charge and spin. As for diffusion in equilibrium, the path needn't pass through that form, though a guest that starts there has to get out of it first. The guest may take a host atom's site while that atom stays beside it (within 3.3 Å for the lowest form, unless the path has a lower one, and about 4.5 Å on the way, or 0.3 Å more in the larger cell). It leaves out the energy to form the defect, and any trapping at others. That path is r²SCAN's, for travel along [0 1 0]. A rough first look in r²SCAN tried the charges +3, +1, −1 and −3. This one was taken as the lowest of those over part of the gap. It needn't be the stable one at a given Fermi level.", "in_every_method": "The structures are r²SCAN's, in fixed supercells on the host's r²SCAN lattice, and the other methods' values are at those. A method shares the doubts of those that it builds on. There is no zero-point, thermal or spin–orbit term, and the two functionals have no added dispersion term. The values are for supercells with no spin polarisation, and a state with opposite moments on two parts of the defect can be lower. A charged cell has a uniform background, and no correction, which would nearly cancel in a barrier.", "check_against_measurements": "The only measured barriers of interstitials in oxides were of H, Li and He in TiO₂, SnO₂ and In₂O₃. The methods agreed far better with each other than with those. The search can miss a lower form or path, which no later method would mend, and a measured barrier can include trapping or be along a harder direction.", "methods": [{"method": "r²SCAN", "program": "dft", "how": "Plane-wave PAW DFT, on the host's r²SCAN lattice, with the supercell fixed and all atoms free. Forms were relaxed from many starts and joined by climbing-image elastic bands, in r²SCAN at 420 eV, in 90 sites with one mean-value k-point. The search then went on from its low forms and hops in 240 sites with one mean-value k-point. In all it took 166 relaxations and 150 bands in r²SCAN. r²SCAN's barrier is from single points on the deciding structures, at 520 eV with 2×2×2 k-points. Those runs were made earlier, and aren't among the times below.", "known_error": "It missed 5 measured barriers in oxides by 0.42 eV on average (at worst 1.16 too low).", "barrier_eV": 0.66}, {"method": "HSE06", "program": "dft", "how": "r²SCAN's value, plus the change from r²SCAN to HSE06 in self-consistent single points, in 90 sites at 520 eV with one mean-value k-point.", "known_error": "It missed 5 measured barriers in oxides by 0.44 eV on average (at worst 1.17 too low).", "barrier_eV": 0.65}, {"method": "RPA+ on r²SCAN's orbitals", "program": "dft", "how": "r²SCAN's value, plus the change from r²SCAN to exact exchange with random-phase correlation and a local short-range correction, evaluated once on r²SCAN's orbitals. That is for the whole cell of 90 sites at 500 eV, without the cores' correlation, at the one k-point (½, ½, 0).", "known_error": "It missed 5 measured barriers in oxides by 0.47 eV on average (at worst 1.16 too low). Another k-point moved its change by up to 0.24 eV in a test with a small gap, and by 0.03 or less in four others.", "barrier_eV": 0.64, "each_run_with_its_scf": ["23.0 minutes on 32 vCPUs, with 22 GiB", "23.8 minutes on 32 vCPUs, with 22 GiB"]}, {"method": "RPA+ on HSE06's orbitals", "program": "dft", "how": "HSE06's value, plus the change from HSE06 to exact exchange with random-phase correlation and a local short-range correction, evaluated once on HSE06's orbitals. That is for the whole cell of 90 sites at 500 eV, without the cores' correlation, at the one k-point (½, ½, 0).", "known_error": "It missed 5 measured barriers in oxides by 0.47 eV on average (at worst 1.16 too low). Other k-points moved its change by up to 0.05 eV in five hops in Si and Ge.", "barrier_eV": 0.64, "each_run_with_its_scf": ["27.6 minutes on 32 vCPUs, with 32 GiB", "31.1 minutes on 32 vCPUs, with 32 GiB"]}, {"method": "CCSD(T) embedded in RPA+", "program": "dft", "how": "The value in RPA+ on HSE06's orbitals, plus the change when coupled cluster with singles, doubles and perturbative triples replaces it for 58 electrons on and around 1 N, 2 O and 4 Ga, in the same cell and at the same k-point. It keeps about 8 to 11 virtual natural orbitals for each occupied one, with an MP2 correction for more. The rest of the crystal stays in RPA+.", "known_error": "It missed 5 measured barriers in oxides by 0.46 eV on average (at worst 1.13 too low). A larger region or more virtual orbitals moved it by up to 0.03 eV in five simple closed-shell hops.", "barrier_eV": 0.66, "each_run_with_its_scf_and_rpa": ["63.3 minutes on 32 vCPUs, with 32 GiB", "62.8 minutes on 32 vCPUs, with 32 GiB"]}], "warnings_in_those_runs": {"correlation_precision": "With these settings, the correlated method runs partly below double precision."}, "structures": {"about": "r²SCAN's places in the smaller cell, in Å, of the atoms near the change, at the minimum and then at the saddle, where like atoms are paired by nearness. The saddle needn't lie beside the minimum, so the arrows needn't show a single hop, and an atom's periodic image may be nearer to the guest than the place that is shown. A star marks CCSD(T)'s region.", "unit_cell_ang": [[12.255, 0.0, 0.0], [0.0, 3.039, 0.0], [-1.386, 0.0, 5.64]], "supercell_ang": [[0.0, -9.117, 0.0], [7.513, -4.558, -5.64], [10.869, 0.0, 5.64]], "atoms": ["N* 0.00 0.00 0.00 → 0.20 -0.36 -0.49", "O* 0.28 -0.86 -0.81 → 0.38 -1.53 -0.67", "O* -1.29 0.32 0.00 → -1.06 -0.03 -0.10", "Ga* -2.03 0.33 -1.90 → -2.02 0.32 -1.87", "Ga* -1.90 -1.32 1.59 → -1.84 -1.32 1.50", "Ga* -1.81 1.97 1.51 → -1.82 1.98 1.55", "Ga* 1.38 -2.81 -2.36 → 1.38 -2.79 -2.32", "O 1.01 1.87 -1.08 → 1.02 1.96 -1.08", "Ga 1.42 0.51 -2.41 → 1.41 0.57 -2.37", "Ga 1.43 1.85 0.74 → 1.44 1.87 0.72", "O 0.04 -1.19 2.18 → 0.07 -1.19 2.17", "O -1.46 -2.67 0.28 → -1.57 -2.77 0.28", "O -0.52 0.38 -2.94 → -0.51 0.37 -2.91", "O -0.52 -2.65 -2.84 → -0.55 -2.66 -2.84", "Ga 1.77 -1.16 1.62 → 1.85 -1.18 1.74", "O 0.96 -4.15 -1.05 → 0.97 -4.15 -1.04", "Ga -1.87 -2.70 -1.52 → -1.90 -2.74 -1.53", "O 2.50 0.37 1.02 → 2.47 0.35 1.00", "O 0.08 1.85 2.06 → 0.08 1.82 2.02", "O -1.99 0.34 2.72 → -1.97 0.34 2.68", "O -2.92 -1.21 -1.85 → -2.92 -1.22 -1.85", "O -2.92 1.88 -1.81 → -2.92 1.86 -1.77", "O 2.46 -2.67 0.96 → 2.49 -2.68 0.98", "O -3.67 -1.15 0.98 → -3.65 -1.15 0.98", "O 1.52 -1.16 -3.50 → 1.50 -1.15 -3.48", "O -3.67 1.84 1.03 → -3.67 1.83 1.03", "O -1.43 3.37 0.24 → -1.44 3.34 0.26", "Ga 1.41 -4.18 0.74 → 1.42 -4.17 0.74", "O 3.20 -2.66 -1.84 → 3.22 -2.66 -1.85", "O 3.18 0.33 -1.79 → 3.18 0.35 -1.77"]}, "run_times": ["r²SCAN single point, in the DFT code, 2 runs (91 atoms): 10 to 12 s each on 16 vCPUs (AMD EPYC).", "HSE06 single point, in the DFT code, 2 runs (91 atoms): 47 to 52 s each on 16 vCPUs (AMD EPYC, Intel Xeon).", "RPA+ single point on r²SCAN's orbitals, in the DFT code, 2 runs (91 atoms): 1,382 to 1,431 s each on 32 vCPUs (AMD EPYC).", "RPA+ single point on HSE06's orbitals, in the DFT code, 2 runs (91 atoms): 1,659 to 1,870 s each on 32 vCPUs (AMD EPYC).", "CCSD(T) within RPA+ single point on HSE06's orbitals, in the DFT code, 2 runs (91 atoms): 3,770 to 3,802 s each on 32 vCPUs (AMD EPYC)."]}